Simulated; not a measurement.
{"formula": "Na2MgThS4", "space_group": "P2/m", "property": "Bader charges", "method": {"name": "r²SCAN, with Bader's analysis of the density", "program": "our DFT code", "known_error": "In our tests on over 100 crystals, our DFT code's and VASP's mean charges of an element differed by 0.01 e in the median, and by about 0.3 e at most, in perchlorates, where our DFT code's match a calculation with all the electrons."}, "notes": ["Sites are numbered by element in the order of the structure's list, and are given only where an element's atoms differ by 0.05 e or more.", "A Bader charge is not an oxidation state: in a salt it's usually smaller, and in an alloy it also counts how the atoms share the space.", "Our own script averages the atoms' charges, and gives any maximum of the density on a bond between two like atoms of a non-metal or metalloid to those atoms.", "The values leave out spin–orbit coupling.", "The remaining notes are on the crystal's structure and ground state.", "The gap in r²SCAN is typically 20 to 30% too narrow, by our tests."], "structure": {"cell": {"a": 6.741, "b": 4.034, "c": 7.019, "beta": 108.99}, "sites": [["Na", "1a", 0, 0, 0], ["Na", "1e", 0.5, 0.5, 0], ["Mg", "1f", 0, 0.5, 0.5], ["Th", "1g", 0.5, 0, 0.5], ["S", "2m", 0.231, 0, 0.721], ["S", "2n", 0.249, 0.5, 0.267]], "relaxed_in": "r²SCAN", "starting_structure": "a calculated one from the Alexandria database"}, "values": {"mean_charges_e": {"Na": 0.86, "Mg": 1.71, "Th": 2.36, "S": -1.45}, "charges_of_unlike_sites_e": {"S1": -1.49, "S2": -1.41}, "mean_basin_volumes_Å3": {"Na": 9.4, "Mg": 6.2, "Th": 20.3, "S": 33.8}}, "ground_state": {"method": "r²SCAN", "program": "our DFT code", "energy_above_hull_meV_per_atom": 40, "magnetic_order": "none"}, "run_times": {"this_property": ["Our DFT code, r²SCAN single point with Bader charges (8 atoms, 224 k-points): 23 s on 4 vCPUs (Intel Xeon)."]}}